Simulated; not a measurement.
{"formula": "In2GaF5", "space_group": "C2/c", "property": "point defect", "of": {"defect": "Zn on Ga's site"}, "method": {"name": "HSE06 supercell at one k-point, with the atoms held where r²SCAN+rVV10 left them after a search in PBEsol, and corrected for its size", "program": "VASP 6.6.1, with our DFT code for the band gap and the permittivities, and pydefect 0.10.1 for the correction", "known_error": "Only two deep acceptors' levels were checked, which were 0.06 and 0.13 eV deeper than measured; it binds localised holes less deeply than our study in r²SCAN, by up to 2 eV in the widest gaps."}, "notes": ["Charges from +1 to −1 were calculated, in a supercell of 80 atoms whose images lie 10.8 Å apart. There, at one mean-value k-point, away from Γ, VASP relaxed eight defect structures with PBEsol, and then, with r²SCAN+rVV10, the best at each charge that the defect held. A relaxation stops, often at its first step in the second functional, once it is predicted to gain under 4 meV more in the first or 8 meV in the second, and that gain is counted. One that runs out of steps may have up to 50 meV left. The size correction (after Kumagai and Oba) uses a static permittivity of 12 to 40 by axis.", "Only the nearest neighbours are listed, so longer bonds may be left out.", "The remaining notes are on the crystal's structure and ground state.", "The gap of a halide in r²SCAN+rVV10 is typically 25 to 35% too narrow, by our tests."], "caution": "Some of these results are doubtful; see the notes after them.", "values": {"host_band_gap_eV": 2.91, "stable_charges": [0, -1], "further_charges_may_be_stable": true, "transition_levels": [{"charges": "0/-1", "above_valence_band_eV": null, "below_conduction_band_eV": null}]}, "structure": {"cell": {"a": 17.785, "b": 4.967, "c": 7.229, "beta": 123.61}, "sites": [["In", "8f", 0.1591, 0.5361, 0.5122], ["Ga", "4a", 0, 0, 0], ["F", "4e", 0, 0.8447, 0.25], ["F", "8f", 0.062, 0.3107, 0.1622], ["F", "8f", 0.111, 0.1574, 0.6039]], "relaxed_in": "r²SCAN+rVV10", "starting_structure": "a calculated one from the Alexandria database"}, "ground_state": {"method": "r²SCAN+rVV10", "program": "our DFT code", "energy_above_hull_meV_per_atom": 35, "magnetic_order": "none"}, "notes_on_the_results": {"notes": ["VASP then ran HSE06 on two of the defect's structures and on the perfect cell, with the atoms held. Those are the states that were stable in r²SCAN or might become so, and the hybrid hasn't tested any other charge. The valence-band top is the perfect cell's highest level, moved by r²SCAN's step from its k-point to the true top, and the gap of 2.9 eV is HSE06's by our DFT code.", "As the Fermi level rises through the gap, the defect's charge goes from 0 to −1. (0/−1) isn't settled: at a charge of 0, the study in r²SCAN, with self-interaction taken out, traps its hole, and the hybrid binds it less than that study does, and by under 0.6 eV if at all, on a structure from that study. It isn't known whether the defect can turn positive.", "Counting from the valence-band top, the study from r²SCAN+rVV10's energies, in the same gap, has (0/−1) at 1.04 eV. That study's energy at a charge of 0 isn't plain r²SCAN's, whose self-interaction tends to spread a carrier. The trapped hole's energy is taken from its orbital, as calculated in the same structure without that carrier.", "At a charge of −1, it has 6 F at 1.96 to 2.11 Å, where Ga had 6 F at 1.85 to 1.96 Å.", "With self-interaction taken out, the study in r²SCAN traps a hole 1.04 eV from the valence-band top, at a charge of 0. Methods can differ by half an eV or more on such a carrier, even on one structure.", "These further numbers aren't settled. A state at a charge of 0 isn't counted, since a carrier is bound less than in r²SCAN with its self-interaction taken out. If it is counted, then by HSE06's own states, at 0 and −1, (0/−1) lies 0.50 eV above the valence-band top.", "No starting structure put a second hole into the first one's distortion, so a state with two may lie lower than any here, which would deepen its level or add one.", "HSE06 often makes so wide a gap too narrow, by a few tenths of an eV or, in the widest, by over 2 eV, so levels may lie further from one edge or both than is given, and one just inside the true gap may be missed.", "The remaining notes are on the crystal's structure and ground state.", "The crystal's relaxation moved far from the starting structure."]}, "run_times": {"this_property": ["Our DFT code, r²SCAN single point (16 atoms, 50 k-points): 10 s on 4 vCPUs (AMD EPYC).", "Our DFT code, r²SCAN single point (16 atoms, 160 k-points): 9 s on 16 vCPUs (AMD EPYC).", "Our DFT code, r²SCAN single point with band energies (16 atoms, 50 k-points, bands at 102 k-points): 12 s on 16 vCPUs (AMD EPYC).", "Our DFT code, r²SCAN single point with band energies, 2 runs (16 atoms, 50 k-points): 13 s (bands at 17 k-points) and 16 s (bands at 31 k-points) on 4 vCPUs (AMD EPYC).", "Our DFT code, HSE06 single point with band energies (16 atoms, 50 k-points, bands at 4 k-points): 2.8 min on 16 vCPUs (AMD EPYC).", "Our DFT code, r²SCAN single point with band energies (16 atoms, 72 k-points, bands at 4 k-points): 13 s on 4 vCPUs (AMD EPYC).", "Our DFT code, r²SCAN DFPT Γ-point phonons, permittivity and Born charges with their ground state (16 atoms, 72 k-points, further k-points of its own for the field's response): 65 s on 16 vCPUs (AMD EPYC).", "pydefect, finite-size charge corrections, 16 runs: 2 to 5 s each on 4 vCPUs (AMD EPYC), summing to 49 s.", "Its runs, timed or not, include those on the perfect crystal, and the semilocal search for the defect's structures."]}}